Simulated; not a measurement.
{"formula": "VAs2O7", "space_group": "P2_1", "property": "refractive index and optical absorption", "method": {"name": "r²SCAN+U by independent particles, moved to HSE06's gap, without excitons, local fields, phonons or spin–orbit coupling", "program": "dft", "known_error": "We have no test on magnets, and in our tests on 54 other crystals with direct gaps over 1.2 eV, it missed the refractive index measured below the gap by 3% on average."}, "notes": ["The onsets share the error of HSE06's gap. In our tests on seven magnetic oxides of Ti or V, HSE06's gap was 0.9 to 2.2 eV wider than the measured one.", "The remaining notes are on the crystal's structure and ground state.", "r²SCAN+U can choose the wrong magnetic order, or give one to a crystal that really has none.", "A U can give moments to a compound with one d electron that really has none, as it does the metal SrVO₃, and VO₂, whose ions really pair."], "caution": "Some of these results are doubtful; see the notes after them.", "structure": {"cell": {"a": 4.957, "b": 7.979, "c": 7.265, "beta": 106.88}, "sites": [["V", "2a", 0.2124, 0, 0.2274], ["As", "2a", 0.2184, 0.2722, 0.5931], ["As", "2a", 0.4031, 0.6749, 0.009], ["O", "2a", 0.1099, 0.1698, 0.386], ["O", "2a", 0.0715, 0.8218, 0.3415], ["O", "2a", 0.156, 0.5277, 0.9537], ["O", "2a", 0.2818, 0.8677, 0.0233], ["O", "2a", 0.397, 0.1206, 0.7576], ["O", "2a", 0.3817, 0.1791, 0.1317], ["O", "2a", 0.4179, 0.4414, 0.594]], "relaxed_in": "r²SCAN+U (U = 1 eV on V)", "starting_structure": "a calculated one from the Open Quantum Materials Database"}, "values": {"refractive_index_at_long_wavelengths": 1.88, "electronic_permittivity": 3.54, "refractive_index_at_589_nm": 1.94, "refractive_index_at_589_nm_by_polarisation": {"at 41° from c": 1.88, "along b": 1.95, "at 24° from a": 1.97}, "birefringence_at_long_wavelengths": 0.083, "birefringence_at_589_nm": 0.094, "abbe_number": 20, "onset_of_direct_absorption_at_1_per_μm_eV": 3.14, "onset_above_band_gap_eV": 0.05, "onset_of_direct_absorption_at_10_per_μm_eV": 4.58, "direct_absorption_at_589_nm_per_μm": 0, "efficiency_of_an_ideal_solar_cell_0.5_μm_thick_by_direct_absorption_percent": 1.9}, "ground_state": {"method": "r²SCAN+U", "program": "dft", "energy_above_hull_meV_per_atom": 7, "magnetic_order": "antiferromagnetic"}, "notes_on_the_results": {"notes": ["Every transition is moved up by 1.65 eV, which makes the least direct gap 3.09 eV, as in HSE06. That is also its band gap, to within 0.02 eV.", "The transition across r²SCAN+U's least direct gap is forbidden or nearly so: its Kane energy 2|p|²/m is under 0.01 eV. No transition at that point up to 3.0 eV higher has a mean Kane energy of 1 eV.", "The polarisations' onsets lie close together: their spread, from where one reaches 1 per μm to where all do, is 0.07 eV.", "Up to 10 eV, the mean ε₂, smoothed, has peaks of 0.33 at 3.2 eV, 3.0 at 4.9 eV, 2.8 at 5.6 eV and 3.6 at 7.5 eV.", "Sunlight (AM1.5G) offers 1.4 mA/cm² above the band gap of 3.08 eV, of which a film 500 nm thick on a mirror, with no reflection at its front, absorbs 0.7. With only the radiative loss of a perfect absorber with that gap, a film's efficiency would be 1.9%. That is as uncertain as the absorption near the edge.", "The shift exceeds the gap that it corrects, so the strength of the absorption near the edge is uncertain. Where that absorption is strong, the index is uncertain too, even at long wavelengths. In a magnet one shift for all transitions is crude, and those within an ion's own shell, which colour many such crystals, are missing."]}, "run_times": {"this_property": ["HSE06 single point with band energies (40 atoms, 18 k-points, bands at 6 k-points, spin-polarised): 2.1 min on 32 vCPUs (AMD EPYC).", "r²SCAN+U single point with independent-particle optics, 2 runs (40 atoms, 72 k-points, spin-polarised): 3.4 min (1 k-point for the optics, 71 empty bands) and 88 min (138 empty bands) on 16 vCPUs (AMD EPYC).", "Together these used 25 vCPU-hours."]}}